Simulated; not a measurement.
{"title": "Nb dissolved in RhSi", "series": ["Guests in RhSi, between the sites", "Guests in RhSi, on the Rh site", "Guests in RhSi, on the Si site", "Nb in silicides, between the sites", "Nb in silicides, on a metal's site", "Nb in silicides, on a non-metal's site"], "method": "Plane-wave PAW DFT in our DFT code, in a neutral periodic cell of the ideal crystal, of fixed size, at 0 K, with no zero-point energy or spin–orbit coupling. The learned potential PET-OMat-S 1.0 proposed starting structures, and gives none of the values. r²SCAN relaxed them with quicker settings: a 2×2×2 k-mesh, a smearing of 0.2 eV, coarser grids, larger cores for a host's late metals, and plane waves that fade out around 390 eV. r²SCAN's energies are single points at those structures, on a 6×6×5 mesh (interpolated from a coarser one) with that cutoff at 450 eV and a search for lower electronic and magnetic states, and are extrapolated from a smearing of 0.1 eV to none. PBEsol, RPBE and optB86b-vdW gave single points on the coarse mesh, with spin only where r²SCAN has moments and with those structures stretched to each one's own lattice, and take r²SCAN's correction for the mesh.", "definitions": "A solution energy is that of putting one guest atom in the crystal, and is positive where that costs energy. The guest comes from body-centred cubic Nb. A removed host atom goes to a reservoir at either of two limits. Each is where the host meets that pure element (face-centred cubic Rh; diamond-cubic Si) or, if that comes first, where the other element's vacancies cost nothing. Each method has its own limits, which are named as in r²SCAN. These are outer bounds, which ignore antisites, the host's other compounds and any that the guest would form. A relaxation volume is by how much the defect would swell the crystal at a fixed shape (which the bulk modulus also assumes), from the cell's pressure. The strain energy is roughly what that swelling would take off the solution energy, and hasn't been taken off. A route's highest saddle includes the making of any vacancy, and so is its activation energy in equilibrium, along its easiest direction. Routes and sites that aren't listed aren't compared, and may be lower.", "known_errors": "These solution energies haven't been checked against measurements. Interstitials' barriers in compounds haven't been checked against measurements. In compounds, activation energies were on average 51% off the measured ones, and 9 of 10 were too high. That misses our mark for the values. In tests, a final mesh 1.6 times as dense moved 9 solution energies by 0.03 eV on average (0.9% of their size, and 0.06 eV at most). Cells of twice the size moved 15 solution energies by 0.05 eV on average (1.4% of their size, and 0.19 eV at most). VASP in our DFT code's place moved 9 solution energies by 0.01 eV on average (0.3% of their size, and 0.03 eV at most).", "doubts": ["Some of these results are doubtful; see the notes after them."], "host": {"name": "RhSi", "structure": "MnP type", "space_group": "Pnma (62)", "r²SCAN lattice constants, Å": [5.545, 3.092, 6.376], "r²SCAN bulk modulus, GPa": 218, "supercell": "96 sites, at least 11.26 Å from their images", "formation energy, eV per atom": {"r²SCAN": -0.85, "PBEsol": -0.88, "RPBE": -0.79, "optB86b-vdW": -0.78}, "r²SCAN mean Bader charges, e": {"Rh": -0.81, "Si": 0.81}, "r²SCAN chemical potentials, in eV from the pure elements'": {"Rh-rich": {"Rh": 0.0, "Si": -1.69}, "Si-rich": {"Rh": -1.69, "Si": 0.0}}}, "sites": {"on the Rh site": {"solution energy, eV": {"against pure Rh": {"r²SCAN": 1.95, "PBEsol": 1.98, "RPBE": 1.79, "optB86b-vdW": 1.83}, "Rh-rich": {"r²SCAN": 1.95, "PBEsol": 1.98, "RPBE": 1.79, "optB86b-vdW": 1.83}, "Si-rich": {"r²SCAN": 0.26, "PBEsol": 0.21, "RPBE": 0.21, "optB86b-vdW": 0.26}}, "agreement": "r²SCAN, PBEsol, RPBE and optB86b-vdW put its value against pure Rh from 1.79 to 1.98 eV, a spread of 10% of r²SCAN's value.", "in r²SCAN": {"guest's nearest atoms' distances, Å": {"Si": [2.53, 2.53, 2.58, 2.59, 2.61, 2.61], "Rh": [2.72, 2.9, 2.93, 2.93, 3.07, 3.07]}, "guest's Bader charge, e": 1.14, "guest's Bader volume, Å³": 13.1, "guest's moment, μB": 0.0, "relaxation volume, Å³": 6.9, "those distances in the perfect crystal, Å": {"Si": [2.41, 2.41, 2.42, 2.47, 2.51, 2.51], "Rh": [2.84, 2.84, 3.01, 3.01, 3.09, 3.09]}, "guest's distance from the site, Å": 0.09, "largest move of a host atom, Å": 0.17, "strain energy of the fixed cell, eV": 0.02, "atoms around the guest (x y z from it, Å)": "Si -1.10 1.55 1.68; Si -1.10 -1.55 1.68; Si -1.94 0.00 -1.70; Si 0.89 0.00 2.43; Si 1.77 1.68 -0.92; Si 1.77 -1.68 -0.92; Rh 2.65 0.00 0.60; Rh -2.83 0.00 0.64; Rh -0.09 1.54 -2.49; Rh -0.09 -1.54 -2.49; Rh -0.04 3.07 0.09; Rh -0.04 -3.07 0.09"}}, "on the Si site": {"solution energy, eV": {"against pure Si": {"r²SCAN": 2.35, "PBEsol": 2.67, "RPBE": 2.24, "optB86b-vdW": 2.28}, "Rh-rich": {"r²SCAN": 0.65, "PBEsol": 0.9, "RPBE": 0.66, "optB86b-vdW": 0.71}, "Si-rich": {"r²SCAN": 2.35, "PBEsol": 2.67, "RPBE": 2.24, "optB86b-vdW": 2.28}}, "agreement": "r²SCAN, PBEsol, RPBE and optB86b-vdW put its value against pure Si from 2.24 to 2.67 eV, a spread of 18% of r²SCAN's value.", "in r²SCAN": {"guest's nearest atoms' distances, Å": {"Rh": [2.46, 2.46, 2.58, 2.58, 2.6, 2.6], "Si": [2.77, 2.77, 3.19, 3.19]}, "guest's Bader charge, e": 1.48, "guest's Bader volume, Å³": 12.3, "guest's moment, μB": 0.0, "relaxation volume, Å³": 8.7, "those distances in the perfect crystal, Å": {"Rh": [2.41, 2.41, 2.42, 2.47, 2.51, 2.51], "Si": [2.66, 2.66, 3.09, 3.09]}, "guest's distance from the site, Å": 0.2, "largest move of a host atom, Å": 0.23, "strain energy of the fixed cell, eV": 0.04, "atoms around the guest (x y z from it, Å)": "Rh -1.01 -1.77 1.37; Rh -1.01 1.77 1.37; Rh -0.97 0.00 -2.38; Rh 1.82 0.00 -1.84; Rh 1.80 1.73 0.74; Rh 1.80 -1.73 0.74; Si -2.06 1.60 -0.93; Si -2.06 -1.60 -0.92; Si 0.04 3.18 -0.22; Si 0.04 -3.18 -0.22; Si 0.78 -1.57 2.99; Si 0.78 1.57 2.99; Si -2.69 0.00 2.21"}}, "added, as an interstitial": {"solution energy, eV": {"r²SCAN": 3.75, "PBEsol": 3.85, "RPBE": 3.44, "optB86b-vdW": 3.52}, "agreement": "r²SCAN, PBEsol, RPBE and optB86b-vdW put it from 3.44 to 3.85 eV, a spread of 11% of r²SCAN's value.", "in r²SCAN": {"form": "The guest is on a site of Rh, 0.27 Å from its centre. Empty or shared site: Si (2.3 Å from the guest). An atom of Rh (2.5 Å from the guest) lies off the sites, 2.24 Å from an atom of Si. An atom of Si (2.8 Å from the guest) lies off the sites, 2.23 Å from an atom of Rh.", "guest's nearest atoms' distances, Å": {"Rh": [2.45, 2.84, 2.86, 2.89, 2.97, 3.18], "Si": [2.53, 2.59, 2.61, 2.66, 2.74, 2.85]}, "guest's Bader charge, e": 1.22, "guest's Bader volume, Å³": 13.0, "guest's moment, μB": 0.0, "relaxation volume, Å³": 26.3, "atoms around the guest (x y z from it, Å)": "Rh -1.74 1.60 -0.65; Si -1.01 -1.42 1.83; Si 1.95 -1.47 -0.86; Si 0.99 0.21 2.40; Si -1.07 1.73 1.70; Si 1.84 1.85 -0.83; Rh 2.75 0.22 0.66; Si -1.58 0.17 -2.36; Rh 0.06 -1.52 -2.43; Rh 0.08 -2.88 0.17; Rh -2.81 -0.10 0.97; Rh 0.10 1.93 -2.52; Rh 0.10 3.40 0.18", "strain energy of the fixed cell, eV": 0.36}}}, "compared": {"Rh-rich": {"lowest of these sites": {"r²SCAN": "Si site", "PBEsol": "Si site", "RPBE": "Si site", "optB86b-vdW": "Si site"}, "each route's highest saddle over the guest on its lowest site, eV": {"as an interstitial": {"r²SCAN": 4.27, "PBEsol": 4.28, "RPBE": 3.93, "optB86b-vdW": 4.04}, "by Rh vacancies": {"r²SCAN": 6.77, "PBEsol": 6.39, "RPBE": 6.08, "optB86b-vdW": 6.21}}, "lowest of these routes": {"r²SCAN": "as an interstitial", "PBEsol": "as an interstitial", "RPBE": "as an interstitial", "optB86b-vdW": "as an interstitial"}}, "Si-rich": {"lowest of these sites": {"r²SCAN": "Rh site", "PBEsol": "Rh site", "RPBE": "Rh site", "optB86b-vdW": "Rh site"}, "each route's highest saddle over the guest on its lowest site, eV": {"as an interstitial": {"r²SCAN": 4.66, "PBEsol": 4.97, "RPBE": 4.38, "optB86b-vdW": 4.49}, "by Rh vacancies": {"r²SCAN": 3.78, "PBEsol": 3.53, "RPBE": 3.37, "optB86b-vdW": 3.53}}, "lowest of these routes": {"r²SCAN": "by Rh vacancies", "PBEsol": "by Rh vacancies", "RPBE": "by Rh vacancies", "optB86b-vdW": "by Rh vacancies"}}}, "notes_on_the_results": {"doubts": ["In r²SCAN the guest and a vacancy on the Rh sites still attract by 0.26 eV when 4.51 Å apart. If that comes from the cell's size, that site's solution, binding and activation energies are off by up to as much.", "The route by Rh vacancies has doubts, which its own record lists."]}, "run_times": ["r²SCAN relaxation of the perfect supercell, in our DFT code (96 atoms): 36 s on 16 vCPUs (AMD EPYC).", "r²SCAN single points at the full cutoff, on the fine mesh with a search for lower electronic states, and on the coarse mesh, in our DFT code, 10 runs (96 to 97 atoms): 26 to 65 s each on one H100.", "single points in PBEsol, RPBE, optB86b-vdW, in our DFT code, 4 runs (96 to 97 atoms): 8 to 44 s each on one H100.", "relaxations of a reference crystal or molecule in each functional, in our DFT code, 8 runs (1 to 8 atoms): 4 to 69 s each on 8 vCPUs (AMD EPYC).", "a search for single sites' forms with the learned potential PET-OMat-S 1.0, which only proposes structures, 2 runs (96 atoms): 51 to 57 s each on 4 vCPUs (Intel Xeon).", "r²SCAN relaxations of one site, in our DFT code, 2 runs (96 atoms): 93 to 142 s each on 8 vCPUs (AMD EPYC 9755).", "a search for forms and paths with the learned potential PET-OMat-S 1.0, which only proposes structures, 2 runs (97 atoms): 618 to 1,061 s each on 8 vCPUs (AMD EPYC, Intel Xeon).", "a stretch of the search for the lowest path, which is many r²SCAN relaxations and elastic bands, in our DFT code (97 atoms): 614 s on one H100."]}